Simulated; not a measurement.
{"formula": "MnCoRhGe", "space_group": "F-43m", "property": "magnetocrystalline anisotropy and orbital moments", "method": {"name": "r²SCAN with spin–orbit coupling, by second variation with a local stand-in for r²SCAN's exchange–correlation kernel in the spins' response", "program": "dft", "known_error": "We haven't tested its orbital moments against measurements."}, "notes": ["Orbital moments are means over a site's atoms, within atomic spheres, in second variation, and positive where parallel to the atom's spin.", "The finest k-mesh has 729 points, with 42 empty bands and a smearing of 0.1 eV.", "The remaining notes are on the crystal's structure and ground state.", "r²SCAN puts the magnetic metals Cr, Fe and Co too low in energy beside many of their compounds, so one that has been made can seem unstable, most of all where that element is among its competing phases.", "r²SCAN can give a metal moments that are too large, or that the real one lacks, and can choose the wrong order."], "structure": {"cell": {"a": 5.894}, "sites": [["Mn", "4a", 0, 0, 0], ["Co", "4c", 0.25, 0.25, 0.25], ["Rh", "4d", 0.75, 0.75, 0.75], ["Ge", "4b", 0.5, 0.5, 0.5]], "relaxed_in": "r²SCAN", "starting_structure": "a calculated one from the Materials Cloud three-dimensional crystals database, as copied in the data set Massive Atomic Diversity"}, "values": {"anisotropy_constant_MJ_per_m3": null, "spin_magnetisation_T": 1.15, "orbital_moments_μB": {"spins along a": {"Mn": 0.016, "Co": 0.033, "Rh": -0.007}}}, "measured": ["Measured: saturation moment per atom 1.225 μB (LiMgPdSn-type (Y-type) cubic Heusler, 5 K, vibrating sample magnetometry up to 50 kOe)."], "ground_state": {"method": "r²SCAN", "program": "dft", "energy_above_hull_meV_per_atom": 24, "magnetic_order": "ferromagnetic"}, "notes_on_the_results": {"notes": ["Spin–orbit coupling is added to the collinear state by second variation. In r²SCAN the spin moments within atomic spheres are Mn 3.53, Co 1.37, Rh 0.31, Ge −0.05 μB.", "The crystal and its order are cubic, so to second order in the coupling no direction is favoured. The fourth-order constant that is left isn't calculated. In a metal it is usually some hundredths of a MJ/m³, but can be much more where an atom has a large orbital moment.", "The remaining notes are on the crystal's structure and ground state.", "The crystal lies 24 meV per atom above another structure of this formula, one from our own calculations in space group P4/nmm."]}, "run_times": {"this_property": ["r²SCAN single point with force-theorem magnetic anisotropy (4 atoms, 9×9×9 k-mesh, spin-polarised): 14 s on 4 vCPUs (AMD EPYC)."]}}